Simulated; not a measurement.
{"formula": "Li3N", "space_group": "P6/mmm", "property": "relaxed structure and ground state", "method": {"name": "r²SCANh", "program": "dft", "in_general": "The crystal is relaxed with density functional theory in a plane-wave PAW code, using r²SCANh, a hybrid of r²SCAN with a tenth of exact exchange, with spin. DFT starts from a learned potential's guess (PET-MAD or PET-OMat) where that lies near the starting structure, and from the starting structure too where the guess goes far. A few collinear magnetic orders are tried wherever a moment survives, and the relaxation keeps the starting symmetry unless such an order lowers it. All this is at 0 K, for perfectly ordered crystals, without zero-point energy, spin–orbit coupling, a Hubbard U or long-range dispersion forces. Here r²SCAN relaxes each crystal first and searches its magnetic orders. r²SCANh then relaxes it again on a coarser k-mesh, and its energy is corrected to the usual mesh by the change that r²SCAN shows between the two. That leaves an error of about 2 meV per atom in an insulator, and up to 20 in a metal. Where both functionals give a crystal no moments and a gap of over 0.15 eV, and r²SCAN shows that the coarser mesh displaces its structure, that is corrected in the same way."}, "values": {"volume_Å3_per_atom": 10.79, "density_g_per_cm3": 1.34, "formation_energy_eV_per_atom": -0.443, "band_gap_eV": 2.08, "least_direct_gap_eV": 2.29, "magnetic_order": "none"}, "structure": {"cell": {"a": 3.599, "c": 3.848}, "sites": [["Li", "1a", 0, 0, 0], ["Li", "2d", "1/3", "2/3", 0.5], ["N", "1b", 0, 0, 0.5]], "relaxed_in": "r²SCANh", "starting_structure": "a measured one from the Crystallography Open Database", "before_relaxation": {"space_group": "P6/mmm", "cell": {"a": 3.677, "c": 3.88}, "sites": [["Li", "1a", 0, 0, 0], ["Li", "2d", "1/3", "2/3", 0.5], ["N", "1b", 0, 0, 0.5]]}}, "measured": ["Measured at an unlisted temperature: a = 3.677 Å and c = 3.880 Å (Cabana et al., Inorganic Chemistry, 2004; COD 4311893). The relaxed volume is 5.0% smaller."], "notes_on_the_results": {"notes": ["Relaxed Li₃N: space group P6/mmm, 4 atoms in the primitive cell, 10.79 Å³ per atom, 1.34 g/cm³", "Neighbours: Li1 has 2 N at 1.92 Å (180° apart). Li2 has 3 Li at 2.08 Å and 3 N at 2.08 Å. N has 8 Li (2 at 1.92 and 6 at 2.08 Å) [NLi₈ hexagonal bipyramid].", "Formation energy: −0.443 eV per atom, from bcc Li (space group Im-3m) and N₂ molecules.", "Magnetism: no moments.", "r²SCAN had relaxed the crystal to 10.88 Å³ per atom.", "Band gap (r²SCANh): 2.08 eV, indirect, from A to Γ. The least direct gap is 2.29 eV, at Γ. On this structure r²SCAN's gap is 1.50 eV, and its least direct gap is 1.71 eV."]}, "run_times": {"this_calculation": ["r²SCAN single point, 4 runs (4 atoms): from 1 s (10×10×10 k-mesh) to 5 s (294 k-points, spin-polarised) on 4 vCPUs, summing to 9 s.", "r²SCAN relaxation (4 atoms, 294 k-points, 4 steps): 3 s on 4 vCPUs (Intel Xeon Platinum 8124M).", "r²SCANh relaxation (4 atoms, 5×5×5 k-mesh, 4 steps): 21 s on 16 vCPUs (AMD EPYC).", "r²SCAN single point with band energies, 2 runs (4 atoms, 294 k-points): 2 s (bands at 128 k-points) and 3 s (bands at 12 k-points) on 4 vCPUs (AMD EPYC).", "r²SCANh single point with band energies (4 atoms, 294 k-points, bands at 2 k-points): 9 s on 16 vCPUs (AMD EPYC).", "Together these used 9.1 vCPU-minutes."]}}